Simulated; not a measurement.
{"step": "Ga–H → bare Ga + H in a nearby bond", "site": "a dangling bond on Ga, backed by three As", "place": "0.8 Å into the In₀.₅Ga₀.₅As from interface 2, the lower (110) face of In₀.₅Ga₀.₅As under Al₂O₃", "stack": "Al₂O₃ on In₀.₅Ga₀.₅As(110)", "series": ["H that leaves one passivated site, to end in a nearby bond (at H118, a dangling bond on Ga, backed by three As) in a stack of Al₂O₃ on In₀.₅Ga₀.₅As(110), by the charge", "the step X–H → bare X + H in a nearby bond (X is the site's own atom), at the dangling bonds in a stack of Al₂O₃ on In₀.₅Ga₀.₅As(110)"], "model": "The clean cell has 262 atoms and is 11.8 × 12.5 Å in the plane. It repeats 18 Å of In₀.₅Ga₀.₅As and 12 Å of amorphous Al₂O₃, with no vacuum. The cell is a periodic stack of 18 Å of In₀.₅Ga₀.₅As(110), at its own r²SCAN lattice in the plane, and 12 Å of amorphous Al₂O₃, of about 3.2 g/cm³. The alloy is ordered, with In and Ga in alternate (110) planes, and Ga in the outer ones. The channel's two faces have 8 Ga–O, 4 As–Al, 2 Ga–H and 2 As–H bonds. The film has just enough oxygen to close every shell. The learned potentials NEP89 and PET-MAD melted the film and cooled it over about 110 ps, with restraints that kept the faces' chosen bonds, the layers and a small dipole, and kept it from crystallising. It was chosen from several such quenches for a clean gap and a weak field in the channel, in r²SCAN. r²SCAN made and undid 12 defects in it, to let it settle, and relaxed its atoms and its period. A real interface has many local structures, and this is only one model. Its faces' As was allowed to bond to the film's metal but not to O, which sets a large dipole. Six As and two Ga atoms there are threefold. In HSE06 the film's bands, and probably its defects' levels with them, lie 1.5 eV lower against the channel than on a cation-terminated (001) face, and the barrier for electrons is 1.2 eV in place of 2.8. Measured barriers are nearer the latter.", "method": "Plane-wave PAW DFT in our DFT code, with waves that fade out about a cutoff of 510 eV and end at 561, the one k-point (¼, ¼, ¼) and 0.01 eV of Gaussian smearing. A model of springs sketched routes for this step, with its possible partners and the sides from which they meet. A learned potential followed those, and proposed 4 routes. The meta-GGA r²SCAN took a single point at each one's top, and relaxed the ends of the lowest 3, with all atoms free in a fixed lattice. It ran a climbing-image nudged elastic band of five inner images on 2 of them, and the one with about the lowest top is given, with a preference for the named bonds and for low ends. The screened hybrid HSE06 then relaxed that route's ends and band again. The values in the double range-separated hybrid HISS are single points on HSE06's structures. The values in the GGA RPBE are single points on r²SCAN's structures. The periodic images of each stage's fitted dipole are removed by this study's own model of layered dielectrics. Every functional's start, top and end were solved with a search for lower electronic states. This is one step at one site of one model, and another mechanism can be lower. The energies have no vibrations, tunnelling or temperature.", "known_errors": "Against 10 measured activation energies of H₂'s reaction with dangling bonds and of the H's loss, with zero-point terms, HSE06 was 0.35 eV off on average (16% of their size). That missed our marks, but beat predicting no change between like cases. The others' mean misses were: HISS 0.36 eV (17%), r²SCAN 0.39 eV (18%). At the Si and Ge of a channel, its barriers counted from H₂ in the gas were on average 0.33 eV too low (21%), and its energies to free an H atom 0.48 eV too high (18%). Some of the measured barriers count from H₂ dissolved in the oxide, which could move that first error by 0.1 eV (6%) either way. Those are all in Si, SiGe, SiC or SiO₂, and no other material's, passivant's or step's energy was checked. In 162 cases drawn at random, a wider search from another seed found a top over 0.1 eV lower in r²SCAN for 11, by up to 1.05 eV (65% of its barrier). In 124 cases, VASP's r²SCAN barrier on the same structures differed by 0.01 eV on average (0.9%).", "notes": ["In HSE06 and r²SCAN H263 ends on As6 alone, and not midway in a bond.", "In r²SCAN another route's end, with the products placed otherwise, lies 0.61 eV under this one's, so the barrier from there is that much higher."], "conventions": "The reaction energy is the end's less the start's. Each is this route's own local minimum, with the reactants or the products side by side, and their lowest form can lie well under it. Atoms keep their numbers in the clean stack, but for added ones and the site's own H, which follow those, and z runs across the layers. Each near atom is given in one periodic image, so a bond may cross the cell's edge. An IAO charge is an atom's charge in our DFT code's intrinsic atomic orbitals.", "bonds_in_HSE06": {"broken": ["Ga5–As6", "Ga5–H263"], "formed": ["As6–H263"]}, "barrier_eV": {"HSE06": 1.54, "HISS": 1.68, "r²SCAN": 1.43, "RPBE": 1.36}, "reverse_barrier_eV": {"HSE06": 0.49, "HISS": 0.51, "r²SCAN": 0.37, "RPBE": 0.46}, "reaction_energy_eV": {"HSE06": 1.04, "HISS": 1.17, "r²SCAN": 1.06, "RPBE": 0.9}, "agreement_of_the_functionals": {"spread_of_the_barrier": "0.32 eV, or 21% of HSE06's barrier", "all_give_the_reaction_energy_one_sign": true}, "paths": {"HSE06": {"distance_along_it_angstrom": [0.0, 0.65, 1.37, 2.01, 2.56, 3.06, 3.58], "uncorrected_energy_eV": [0.0, 0.15, 1.02, 1.54, 1.24, 1.09, 1.04], "lengths_angstrom": {"Ga4–H263": [4.59, 4.12, 3.68, 3.32, 3.06, 2.96, 2.91], "Ga5–As6": [2.53, 2.55, 3.07, 3.28, 3.48, 3.7, 3.71], "Ga5–H263": [1.57, 1.57, 1.53, 1.65, 1.99, 2.28, 2.52], "As6–H263": [3.36, 3.02, 2.54, 1.97, 1.59, 1.53, 1.53]}}, "r²SCAN": {"distance_along_it_angstrom": [0.0, 0.6, 1.25, 1.96, 2.47, 2.99, 3.45], "uncorrected_energy_eV": [0.0, 0.12, 0.87, 1.43, 1.21, 1.09, 1.06], "lengths_angstrom": {"Ga4–H263": [4.58, 4.15, 3.73, 3.33, 3.09, 2.95, 2.91], "Ga5–As6": [2.53, 2.55, 3.0, 3.29, 3.44, 3.65, 3.69], "Ga5–H263": [1.57, 1.56, 1.53, 1.64, 1.93, 2.23, 2.47], "As6–H263": [3.36, 3.05, 2.6, 2.0, 1.61, 1.54, 1.53]}}}, "hydrogen's_vibrations_in_r²SCAN": {"moving_atoms_with_all_others_held": ["H263"], "harmonic_modes_per_cm": {"start": [539, 560, 1852], "top": ["558i", 632, 1477], "end": [481, 556, 2043]}, "zero_point_energy_to_add_eV": {"barrier": {"H": -0.052, "D": -0.037}, "reverse_barrier": {"H": -0.06, "D": -0.043}, "reaction_energy": {"H": 0.008, "D": 0.006}}}, "rates": {"about": "Estimates as (kT/h) exp(−barrier/kT), with any zero-point term above, and with no entropy or tunnelling. They are for atoms that already lie as at that end, so the supply of a reactant isn't in them. A barrier under 0.15 eV has none, nor has a path with no top between its ends, or an end that is held or that lies over a dip. The isotope ratio is from the harmonic partition functions of the modes above. An error of 0.1 eV is a factor of 18 at 125 °C, and of 6 at 400 °C.", "forward at 125 °C": {"log10_per_second": {"HSE06": -5.9, "HISS": -7.7, "r²SCAN": -4.5, "RPBE": -3.6}, "spread_in_decades": 4.1, "rate_over_that_with_D_for_every_moving_H": 1.8}, "forward at 400 °C": {"log10_per_second": {"HSE06": 2.0, "HISS": 1.0, "r²SCAN": 2.8, "RPBE": 3.4}, "spread_in_decades": 2.4, "rate_over_that_with_D_for_every_moving_H": 1.6}, "reverse at 125 °C": {"log10_per_second": {"HSE06": 7.5, "HISS": 7.2, "r²SCAN": 9.0, "RPBE": 7.9}, "spread_in_decades": 1.8, "rate_over_that_with_D_for_every_moving_H": 2.0}, "reverse at 400 °C": {"log10_per_second": {"HSE06": 9.9, "HISS": 9.8, "r²SCAN": 10.8, "RPBE": 10.2}, "spread_in_decades": 1.0, "rate_over_that_with_D_for_every_moving_H": 1.6}}, "electrons_in_HSE06": {"gap of In₀.₅Ga₀.₅As, eV": 0.52, "start": {"iao_charges": {"H263": -0.12, "Ga5": 0.08, "Ga4": 0.26, "As6": -0.29}}, "top": {"iao_charges": {"H263": -0.04, "Ga5": 0.06, "Ga4": 0.25, "As6": -0.27}, "localised orbitals over the valence edge of In₀.₅Ga₀.₅As": [{"eV": 0.34, "spin": "both", "filling": 1.0, "largest_shares": {"As6": 0.25, "Ga5": 0.18, "H263": 0.11, "As1": 0.07}}]}, "end": {"iao_charges": {"H263": 0.01, "Ga5": 0.07, "Ga4": 0.25, "As6": -0.18}, "localised orbitals over the valence edge of In₀.₅Ga₀.₅As": [{"eV": -0.09, "spin": "both", "filling": 1.0, "largest_shares": {"Ga5": 0.28, "As1": 0.18, "As17": 0.09}}]}}, "ends_in_HSE06": {"start": [{"atom": "H263", "bonds_angstrom": {"Ga5": 1.574}}, {"atom": "Ga5", "bonds_angstrom": {"H263": 1.574, "As17": 2.488, "As6": 2.531, "As1": 2.541}, "bond_angles_degrees": [104.1, 107.1, 107.8, 107.8, 114.3, 115.1]}, {"atom": "Ga4", "bonds_angstrom": {"As6": 2.429, "As16": 2.453, "As3": 2.462}, "bond_angles_degrees": [118.2, 119.0, 119.1]}, {"atom": "As6", "bonds_angstrom": {"Ga4": 2.429, "Ga5": 2.531, "In15": 2.622}, "bond_angles_degrees": [90.8, 101.1, 113.0]}], "end": [{"atom": "H263", "bonds_angstrom": {"As6": 1.529}}, {"atom": "Ga5", "bonds_angstrom": {"As1": 2.639, "As17": 2.688}, "bond_angles_degrees": [104.8]}, {"atom": "Ga4", "bonds_angstrom": {"As3": 2.393, "As6": 2.411, "As16": 2.428}, "bond_angles_degrees": [114.3, 117.3, 125.9]}, {"atom": "As6", "bonds_angstrom": {"H263": 1.529, "Ga4": 2.411, "In15": 2.664}, "bond_angles_degrees": [89.3, 92.1, 92.2]}]}, "near_atoms_in_HSE06_angstrom": {"start": {"H263": [1.12, -1.07, -0.42], "Ga5": [0.05, -1.08, 0.73], "As6": [-1.42, 0.95, 0.43], "O233": [-0.63, -0.01, -2.75], "Al257": [0.21, 1.59, -2.67], "Ga4": [-0.32, 3.02, 1.06], "O117": [1.21, 2.6, -1.7], "As17": [1.4, -1.11, 2.82], "As1": [-1.4, -3.14, 0.39], "Al255": [0.25, -1.36, -3.53], "Al177": [-2.35, -0.16, -3.04], "O202": [1.84, -1.54, -3.11], "In15": [-2.77, 0.94, 2.68], "In21": [3.02, 0.93, 2.71], "As16": [1.37, 2.98, 2.84], "O139": [-3.23, 1.3, -2.6], "As12": [4.31, 0.98, 0.42], "O207": [1.91, -4.42, -1.15], "O122": [-4.87, -0.37, -0.84], "Al179": [-4.71, 1.27, -1.56], "Al221": [3.42, -3.67, -1.32], "In24": [3.07, -3.11, 2.74], "Ga2": [-0.28, -5.17, 1.11], "As3": [-1.41, 5.17, 0.55], "Ga30": [0.03, 3.03, 4.93], "In13": [-2.87, 5.08, 2.73]}, "top, those over 0.1 Å from the start": {"H263": [0.0, 0.0, 0.0], "Ga5": [0.35, -1.49, 0.61], "As6": [-1.54, 1.18, 0.33], "Ga4": [-0.37, 3.12, 1.09]}, "end, those over 0.1 Å from the start": {"H263": [-0.32, 0.27, 1.05], "Ga5": [0.81, -1.81, 0.19], "As6": [-1.41, 1.15, 0.44], "Ga4": [-0.31, 3.17, 1.16], "As1": [-1.4, -3.24, 0.32]}}, "other_routes_in_r²SCAN": ["Its top lies 0.01 eV over the given one's."], "run_times": ["r²SCAN relaxation in our DFT code (262 atoms): 150 s on 16 vCPUs (AMD EPYC).", "r²SCAN single point with a search for lower states in our DFT code (262 atoms): 126 s on 32 vCPUs (AMD EPYC).", "sketches of the reaction's routes from a model of springs: 5 s on 2 vCPUs (AMD EPYC).", "searches for saddles and their ends with a learned potential, and not DFT (262 atoms): 50 s on one shared H100.", "r²SCAN single point in our DFT code, 4 runs (262 atoms): 137 to 389 s each on 16 vCPUs (AMD EPYC 9755, Intel Xeon).", "r²SCAN relaxation of a reaction's end in our DFT code, 6 runs (262 atoms): 246 to 334 s each on 16 vCPUs (AMD EPYC, AMD EPYC 9755, Intel Xeon).", "r²SCAN elastic band in our DFT code, 2 runs (262 atoms): 730 to 1,198 s each on 32 vCPUs (AMD EPYC, Intel Xeon).", "r²SCAN single point with a search for lower states in our DFT code, 3 runs (262 atoms): 15 to 22 s each on one H100.", "HSE06 relaxation in our DFT code (262 atoms): 30 s on one H200.", "HSE06 single point with a search for lower states in our DFT code (262 atoms): 59 s on one H200.", "HSE06 relaxation of a reaction's end in our DFT code, 2 runs (262 atoms): 365 to 381 s each on 32 vCPUs (AMD EPYC, Intel Xeon).", "HSE06 elastic band in our DFT code (262 atoms): 137 s on one H100.", "HSE06 single point with a search for lower states in our DFT code, 3 runs (262 atoms): 56 to 57 s each on one H100.", "HISS single point with a search for lower states in our DFT code, 4 runs (262 atoms): 72 to 85 s each on one H100.", "RPBE single point with a search for lower states in our DFT code, 3 runs (262 atoms): 13 to 14 s each on one H100.", "RPBE single point with a search for lower states in our DFT code (262 atoms): 272 s on 32 vCPUs (Intel Xeon).", "r²SCAN displacements of hydrogen in our DFT code, 3 runs (262 atoms): 657 to 1,077 s each on 16 vCPUs (Intel Xeon)."]}